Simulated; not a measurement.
{"formula": "B4C", "space_group": "R-3m", "property": "an insulator's band gap by Slater's half-occupation idea, a semilocal stand-in for GW", "method": {"name": "the DFT-1/2 method, starting from the crystal as relaxed in r²SCAN", "program": "VASP 6.6.1; Quantum ESPRESSO 7.5 for the free atoms' tabulated potentials", "run_in": "PBEsol-1/2", "in_general": "Ferreira, Marques and Teles's method (2008) adds to PBEsol the change in an atom's potential on losing half an electron, cut off to give the widest gap. It is self-consistent, without spin–orbit coupling. Against Tran and Blaha's measured gaps (2017), ours average 0.3 eV too wide for 32 semiconductors (at worst 1.0), and too narrow for five wide-gap oxides (0.5), seven wide-gap halides (1.0), and copper(I) oxide and halides (0.9). Quantum ESPRESSO's atomic code gives that change in the potential, and VASP the levels. Our own scripts trim the change, add it to the PAW data, choose the shells and radii, and find the band edges.", "caveats": ["Its base functional and its rule for d shells were kept here partly because the alternatives overshot measured gaps further, and this crystal may have been among those compared.", "This is the ideal B₁₂(CCC) structure that was first published. Real boron carbide has mostly B₁₁C icosahedra and C–B–C chains, and a model of that is calculated apart."]}, "structure": {"cell": {"a": 5.632, "c": 12.076}, "sites": [["B", "18h", 0.1079, 0.8921, 0.3861], ["B", "18h", 0.166, 0.834, 0.1404], ["C", "3a", 0, 0, 0], ["C", "6c", 0, 0, 0.1098]], "relaxed_in": "r²SCAN", "starting_structure": "a calculated one from the Materials Project"}, "values": {"band_gap_in_PBEsol-1/2_in_eV": 2.54, "excess_of_the_least_direct_gap_over_the_band_gap_in_PBEsol-1/2_in_eV": 0}, "notes_on_the_results": {"notes": ["Band gap in PBEsol-1/2, by VASP, on the structure that r²SCAN gave: 2.54 eV, direct, at the zone-boundary point k = (0.5, 0, 0.5). Here k is in the reciprocal axes of the conventional cell.", "In plain PBEsol, the valence top's projection on the atoms' orbitals is 93% B p. A quarter of an electron was taken from B 2p, since its atoms are bonded to corrected atoms and share the hole with them.", "The radius was scanned on a coarser k-mesh, where plain PBEsol gives a gap of 1.53 eV. With B 2p's potential cut off at 1.66, 1.94 and 2.27 Å, the gap is 2.41, 2.54 and 2.47 eV, so 1.99 Å was taken, at the peak of a curve through those.", "With the correction, the projection is 92% B p at the valence top, and 49% C p and 39% B p at the conduction bottom.", "Band gap in r²SCAN itself, by our DFT code in the ground state: 1.79 eV, indirect, from a point near k = (0.33, 0, 0.29) to a point near k = (0.54, 0, 0.17)."]}, "run_times": {"this_calculation": ["VASP, PBEsol-1/2 ground state and band-edge search, with the coarser runs that choose the correction (15 atoms, 80 k-points): 3.0 min on 16 vCPUs (Intel Xeon)."]}}